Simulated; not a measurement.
{"formula": "Tm2Cu2O5", "space_group": "Pna2_1", "property": "magnetic ordering temperature, exchange couplings and magnons", "method": {"name": "r²SCAN+U (U = 3 eV on Cu) fit to collinear orders' energies, with a classical Monte Carlo", "program": "Our DFT code and UppASD 6.0.2", "known_error": "Our tests had too few crystals with such spins to give its error."}, "notes": ["These values belong to the calculated collinear order, which may well not be the real one, and another order would have others.", "The couplings are from the energies of collinear orders, with the relaxed crystal held. 21 runs were made, in cells of up to 72 atoms. The k-meshes have 12 to 24 points.", "The magnons are from linear spin-wave theory without anisotropy.", "Without a U, this fit gave KCuF₃ five times its measured temperature, so with spins on Cu its temperatures may be far too high.", "The Curie–Weiss temperature is much rougher than an ordering temperature, and can have the wrong sign where couplings compete.", "A coupling's neighbours are the number of such pairs that an atom of its first site has, on average.", "With the same couplings, quantum spins S would have mean-field and Curie–Weiss temperatures (S + 1)/S times as large as these classical ones.", "With a U the couplings and magnons may still be too strong. Classical spins order too low, which can hide that in the temperature.", "An element's sites are numbered as they come in the structure.", "The remaining notes are on the crystal's structure and ground state.", "Tm is calculated as trivalent, with its 4f electrons held in the core, so their moment and levels are left out. Its PAW file is pslibrary's, regenerated with an added f projector that was set by agreement with VASP.", "Tm's empty 4f level may really lie below the conduction band, and narrow the gap.", "In our tests on ten oxides and oxychlorides of divalent Cu, the gap in r²SCAN with a U missed measured ones by 0.4 eV on average, and was from 1.0 too narrow to 0.4 too wide.", "r²SCAN+U can choose the wrong magnetic order, or give one to a crystal that really has none."], "structure": {"cell": {"a": 10.7, "b": 3.417, "c": 12.334}, "sites": [["Tm", "4a", 0.0426, 0.22, 0], ["Tm", "4a", 0.2077, 0.2202, 0.3296], ["Cu", "4a", 0.0108, 0.3414, 0.7171], ["Cu", "4a", 0.2387, 0.1542, 0.6131], ["O", "4a", 0.0714, 0.2794, 0.5661], ["O", "4a", 0.0764, 0.7259, 0.357], ["O", "4a", 0.1248, 0.3195, 0.1649], ["O", "4a", 0.1738, 0.7209, 0.9732], ["O", "4a", 0.1781, 0.2158, 0.7644]], "relaxed_in": "r²SCAN+U (U = 3 eV on Cu)", "starting_structure": "a measured one from the Crystallography Open Database"}, "values": {"neel_temperature_without_4f_moments_K": 24, "mean_field_temperature_without_4f_moments_K": 61, "curie_weiss_temperature_without_4f_moments_K": 56, "model_keeps_the_order": true, "magnon_bandwidth_meV": 60, "fastest_magnon_speed_km_per_s": 2.4, "slowest_magnon_speed_km_per_s": 0.8, "mean_spins_with_what_they_induce_μB": {"Cu1": 1.0, "Cu2": 1.0}, "chief_couplings": [{"pair": "Cu1–Cu2", "distance_Å": 2.83, "neighbours": 1, "spins": "parallel", "J_meV": 7.97}, {"pair": "Cu1–Cu2", "distance_Å": 3.18, "neighbours": 1, "spins": "parallel", "J_meV": 6.08}, {"pair": "Cu1–Cu2", "distance_Å": 3.91, "neighbours": 1, "spins": "parallel", "J_meV": -0.08}, {"pair": "Cu1–Cu2", "distance_Å": 4.66, "neighbours": 1, "spins": "parallel", "J_meV": 0.66}, {"pair": "Cu1–Cu2", "distance_Å": 5.67, "neighbours": 1, "spins": "opposed", "J_meV": 0.08}, {"pair": "Cu1–Cu2", "distance_Å": 5.82, "neighbours": 1, "spins": "opposed", "J_meV": 0.11}, {"pair": "Cu1–Cu2", "distance_Å": 5.82, "neighbours": 1, "spins": "opposed", "J_meV": 0.03}, {"pair": "Cu1–Cu2", "distance_Å": 6.05, "neighbours": 1, "spins": "opposed", "J_meV": 0.08}, {"pair": "Cu1–Cu1", "distance_Å": 3.42, "neighbours": 2, "spins": "parallel", "J_meV": 0.12}, {"pair": "Cu1–Cu1", "distance_Å": 5.39, "neighbours": 2, "spins": "parallel", "J_meV": 0.09}, {"pair": "Cu1–Cu1", "distance_Å": 6.03, "neighbours": 2, "spins": "parallel", "J_meV": 0.07}, {"pair": "Cu1–Cu1", "distance_Å": 6.27, "neighbours": 2, "spins": "opposed", "J_meV": -0.59}, {"pair": "Cu2–Cu2", "distance_Å": 3.42, "neighbours": 2, "spins": "parallel", "J_meV": 0.09}, {"pair": "Cu2–Cu2", "distance_Å": 5.39, "neighbours": 2, "spins": "parallel", "J_meV": 0.09}, {"pair": "Cu2–Cu2", "distance_Å": 6.02, "neighbours": 2, "spins": "parallel", "J_meV": 0.07}, {"pair": "Cu2–Cu2", "distance_Å": 6.4, "neighbours": 2, "spins": "opposed", "J_meV": -0.29}]}, "ground_state": {"method": "r²SCAN+U", "program": "our DFT code", "energy_above_hull_meV_per_atom": 17, "magnetic_order_without_4f_moments": "antiferromagnetic"}, "notes_on_the_results": {"notes": ["They are fitted to E = −Σ J e·e over pairs of unit vectors, so a positive J favours parallel spins. There are 16 couplings, out to 6.4 Å, which take in those of longer bonds. The fit has no separate term for 3 bonds within that reach, the shortest at 4.68 Å, so their couplings are either missing or taken in by others. The fit misses the energies by 0.01 meV per spin, where those energies span 15 meV per spin. The 4f spins of Tm are left out, since those electrons are held in the core. So these results are for the other spins alone. In the real crystal the 4f spins couple to those, which can change the order, its temperature and its magnons, most where the other spins' own couplings are weak.", "All of one atom's couplings add up to: Cu1 +16.1, Cu2 +15.4 meV. In such a sum each counts as positive where it favours this order. In the model, parallel spins lie 0.58 meV per spin above this order, with the structure held.", "In the model this order is stable against every small turn, so no spiral, canting or other order lies lower."]}, "run_times": {"this_property": ["Our DFT code, r²SCAN+U single point, 21 runs (spin-polarised): from 23 s (36 atoms, 24 k-points) to 73 s (72 atoms, 12 k-points) on 16 vCPUs (AMD EPYC), summing to 17 min.", "UppASD, classical Heisenberg Monte Carlo temperature scan with the model's ground state and spin waves (8 spins and 64 couplings per cell, supercells of some thousands of spins): 28 s on 16 vCPUs (AMD EPYC).", "Together these used 4.6 vCPU-hours."]}}